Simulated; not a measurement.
{"formula": "NaZnSb", "space_group": "P4/nmm", "property": "band gap", "method": {"name": "HSE06, without phonons or spin–orbit coupling, but for the values that name the coupling", "program": "dft"}, "notes": ["The change that spin–orbit coupling makes to the gap is from HSE06 made self-consistent with it.", "In our tests on 16 gaps under 4 eV, HSE06 with the coupling was 0.2 eV narrower than measured on average, and it can be 1 eV narrower in an ionic crystal.", "The remaining notes are on the crystal's structure and ground state.", "A real form can lie above another if it is made at high pressure or temperature. DFT can also misrank two forms, as r²SCAN puts rutile above anatase, and hcp Co above bcc."], "caution": "Some of these results are doubtful; see the notes after them.", "values": {"band_gap_eV": 0.08, "gap_type": "direct", "valence_top_at": "Γ", "conduction_bottom_at": "Γ", "least_direct_gap_eV": 0.08, "band_gap_with_spin_orbit_eV": 0.0}, "structure": {"origin_choice": 2, "cell": {"a": 4.42, "c": 7.443}, "sites": [["Na", "2c", 0.25, 0.25, 0.3434], ["Zn", "2a", 0.75, 0.25, 0], ["Sb", "2c", 0.25, 0.25, 0.7778]], "relaxed_in": "r²SCAN", "starting_structure": "a measured one from the Crystallography Open Database"}, "ground_state": {"method": "r²SCAN", "program": "dft", "energy_above_hull_meV_per_atom": 9, "band_gap_eV": 0.0, "band_gap_with_spin_orbit_eV": 0.0, "magnetic_order": "none"}, "notes_on_the_results": {"notes": ["With the coupling, any gap is under 0.05 eV.", "The remaining notes are on the crystal's structure and ground state.", "The crystal lies 9 meV per atom above another structure of this formula, one built by analogy with a form of NaCdSb, in space group Pnma."], "on_the_method": {"known_error": "In our tests on 27 semiconductors to which it gave under 1 eV, HSE06 missed the measured gap by 0.2 eV on average."}}, "run_times": {"this_property": ["HSE06 single point with band energies, 6 runs (6 atoms, 108 k-points): from 40 s to 83 s (both of those: bands at 3 k-points) on 16 vCPUs (AMD EPYC), summing to 5.8 min.", "HSE06+SOC single point with band energies (6 atoms, 108 k-points, bands at 2 k-points): 3.2 min on 16 vCPUs (AMD EPYC).", "Together these used 2.4 vCPU-hours."]}}